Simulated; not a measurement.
{"formula": "CsNaSeCl6", "space_group": "P312", "property": "spin–orbit splittings at the band edges", "method": {"name": "r²SCAN with spin–orbit coupling", "program": "dft", "known_error": "In our tests on 11 semiconductors with no atom heavier than tellurium, r²SCAN's split-off energies were typically 5% under the measured ones (in Carrier and Wei, arXiv:cond-mat/0403409), while its gaps are usually too narrow, and its spin splittings have had only one test against measurement (Sakano et al., arXiv:1205.3005)."}, "notes": ["The bands, and so the gap, were made self-consistent with spin–orbit coupling, with no atom moved.", "Coordinates of k are in the reciprocal axes of the conventional cell.", "The remaining notes are on the crystal's structure and ground state.", "The gap of a halide in r²SCAN+rVV10 is typically 25 to 35% too narrow, by our tests."], "structure": {"cell": {"a": 6.775, "c": 7.517}, "sites": [["Cs", "1a", 0, 0, 0], ["Na", "1d", "1/3", "2/3", 0.5], ["Se", "1f", "2/3", "1/3", 0.5], ["Cl", "6l", 0.3837, 0.0369, 0.6876]], "relaxed_in": "r²SCAN+rVV10", "starting_structure": "a calculated one from the Alexandria database"}, "values": {"r²SCAN_gap_without_the_coupling_eV": 3.35, "r²SCAN_gap_with_the_coupling_eV": 3.21, "valence_top_at": "near k = (0.08, 0.08, 0.5)", "conduction_bottom_at": "near k = (0.33, 0.33, 0.33)", "valence_spin_splitting_meV": 6, "valence_spin_splitting_coefficient_α_eV_Å": "under 0.05", "conduction_spin_splitting_meV": 160}, "ground_state": {"method": "r²SCAN+rVV10", "program": "dft", "energy_above_hull_meV_per_atom": 83, "magnetic_order": "none"}, "notes_on_the_results": {"notes": ["Without the coupling, neither edge is a threefold level that lies clear of the other bands, so no split-off energy is given.", "Spins at the valence edge: the band's two branches lie 6.2 meV apart. The edge lies 0.155 Å⁻¹ from A, where time reversal makes them meet, and under 1 meV higher than the band there. Near A they have no splitting that is linear in k, or one with a coefficient under 0.05 eV Å. The fit gives about 0.039, which is too small to be resolved here.", "Spins at the conduction edge: the band's two branches lie 162 meV apart, with their spins along [0 0 1]. The edge is a valley away from the k-points at which time reversal makes them meet, so it has no linear coefficient. Of such points the band comes nearest to the edge at Γ, 67 meV higher, near which its branches part by 2αk, with α of 0.23 eV Å across [0 0 1] and 0.19 along it."]}, "run_times": {"this_property": ["r²SCAN single point, 2 runs (9 atoms): 9 s (48 k-points) and 15 s (150 k-points) on 4 vCPUs (Intel Xeon).", "r²SCAN single point with band energies, 2 runs (9 atoms, 48 k-points): 8 s (bands at 16 k-points) and 11 s (bands at 34 k-points) on 4 vCPUs (AMD EPYC).", "r²SCAN+SOC single point with band energies (9 atoms, 48 k-points, with a search for the band edges over many further k-points): 31 s on 16 vCPUs (Intel Xeon).", "Together these used 11 vCPU-minutes."]}}